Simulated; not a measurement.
{"formula": "W", "space_group": "Im-3m", "property": "sound speeds, the Debye temperature, and rough estimates of the thermal conductivity", "method": {"name": "Christoffel's equation for sound, starting from the crystal as relaxed in revTPSS", "program": "VASP 6.6.1", "run_in": "revTPSS", "by_quantity": ["Debye temperature, longitudinal speed of sound, transverse speed of sound: revTPSS, from the elastic constants"], "in_general": "The elastic constants, from strained cells in the ground state's own method, give the speeds and the Debye temperature. Cahill's model gives the conductivity of a glass, and Slack's formula a rough one for the crystal, with no scattering calculated and the anharmonicity guessed from Poisson's ratio. In our test on 51 measured crystals, with r²SCAN's elastic constants, Slack's was typically off by a factor of 2.6, either way. The ground state's own program gives the stresses. Our own scripts fit the elastic constants to them, and apply the published formulas."}, "structure": {"cell": {"a": 3.151}, "sites": [["W", "2a", 0, 0, 0]], "relaxed_in": "revTPSS", "starting_structure": "a measured one from the Crystallography Open Database"}, "values": {"longitudinal_sound_speed_of_a_polycrystal_in_km/s": 5.34, "shear_sound_speed_of_a_polycrystal_in_km/s": 2.92, "Debye_mean_of_the_sound_speeds_in_km/s": 3.26, "highest_sound_speed_in_any_direction_in_km/s": 5.39, "lowest_sound_speed_in_any_direction_in_km/s": 2.88, "acoustic_impedance_of_a_polycrystal_in_MRayl": 104.2, "Debye_temperature_from_the_elastic_constants_in_K": 388, "least_lattice_thermal_conductivity_at_300_K_by_Cahill's_model_in_W/(m_K)": 0.89, "lattice_thermal_conductivity_at_300_K_by_Slack's_formula_in_W/(m_K)": null}, "notes_on_the_results": {"notes": ["Sound, from the elastic constants by VASP's revTPSS: in a polycrystal 5.34 km/s lengthwise and 2.92 in shear, from a bulk modulus of 334 GPa, a shear modulus of 167 GPa and a density of 19.51 g/cm³. Its acoustic impedance is 104.2 MRayl.", "The three waves' speeds in km/s are 5.39, 2.88 and 2.88 along a. Over all directions they range from 2.88 to 5.39.", "Debye temperature: 388 K, from a mean speed of 3.26 km/s, which is over the single crystal's directions and weights the slowest waves most.", "Cahill's model gives 0.89 W/(m K) at 300 K for the conductivity that its lattice would have as a glass, which is roughly the least that it could have.", "In revTPSS it is a metal, whose electrons carry and scatter heat, so Slack's estimate is left out."]}, "run_times": {"this_calculation": ["The learned potential PET-OMat, finite-difference Hessian to precondition DFT's relaxation, 2 runs (1 atom): 1 s each on 4 vCPUs (Intel Xeon).", "VASP, revTPSS relaxation in a fixed cell for the elastic constants, 2 runs (1 atom, 30×30×30 k-mesh, 1 step): 1.9 to 2.0 min each on 16 vCPUs (AMD EPYC).", "Together these used 63 vCPU-minutes."]}}